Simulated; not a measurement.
{"series": "Ni(tmeda)(C2H4)Cl* → Ni(tmeda)Cl* + C2H4* (tmeda is tetramethylethylenediamine, C6H16N2), on the clean faces of conductors", "what_changes": "the face", "about": "These values are gathered from the members' own records, and the series may have further members that aren't given here. A pair of members is compared in the methods that have both. The methods disagree on it if two put it in opposite orders, each by more than any stated margin, and it's otherwise too close to tell if one is within that margin. Signs are counted likewise. A percentage is null where the mean size is within the margin. Agreement between methods doesn't show that they're right.", "quantities": [{"quantity": "the reaction's energy, in eV", "methods_and_checks": ["Plane-wave PAW DFT. rev-vdW-DF2 made the structures and vibrations, from starts that learned potentials proposed, and r²SCAN+rVV10, optB88-vdW and RPBE are single points on those structures. optB88-vdW is close kin to rev-vdW-DF2, so their agreement shows little, and RPBE has no dispersion, so it binds large fragments too weakly. A star marks what is adsorbed. Each fragment is alone in its cell on a clean face, where a film that grows is crowded and rough. Energies are electronic, with no zero-point energy unless they say so. Against 9 binding energies of H, O and small molecules on Ru, Rh and Ir, derived from measurements, the mean absolute error was 0.33 eV (29% of the mean size) in rev-vdW-DF2, 0.49 (43%) in r²SCAN+rVV10, 0.33 (29%) in optB88-vdW and 0.29 (25%) in RPBE. In rev-vdW-DF2, all of them were too strong. RPBE's error is mostly that of NH₃ and two alkanes, which it binds too weakly or not at all. In rev-vdW-DF2, 7 differences between them of over 0.2 eV (0.61 on average) were 25% off, and 100% had the right sign. So rev-vdW-DF2 missed our pass mark (0.2 eV and 25%, with differences under 50% off and 85% right in sign). Trends between faces are barely tested. No measured case had a halogen, a precursor or a large ligand, or was on Mo or a compound. In all 26 whole reactions that were checked against tabulated enthalpies (of metal halides, carbonyls and RuO₄), all four methods put the way from the gaseous precursor to the film too far uphill, by a mean 1.6 to 1.9 eV a molecule (47% to 57% of the mean size). Their spread doesn't show this error, and how it's shared among the steps is unknown."], "members": [{"member": "Ni(111)", "rev-vdW-DF2": -0.67, "r²SCAN+rVV10": -0.65, "optB88-vdW": -0.71, "RPBE": -1.12}, {"member": "NiAl(100)", "rev-vdW-DF2": -1.94, "r²SCAN+rVV10": -1.93, "optB88-vdW": -1.92, "RPBE": -1.9}, {"member": "NiAl(110)", "rev-vdW-DF2": -0.38, "r²SCAN+rVV10": -0.56, "optB88-vdW": -0.28, "RPBE": -0.43}, {"member": "Ni₂Al₃(10-11)", "rev-vdW-DF2": -2.11, "r²SCAN+rVV10": -2.22, "optB88-vdW": -2.13, "RPBE": -1.9}], "agreement": {"all methods but RPBE": {"on_each_member's_sign": {"agree": 4, "disagree": 0}, "on_each_pair's_order": {"agree": 6, "disagree": 0}}, "all methods": {"on_each_member's_sign": {"agree": 4, "disagree": 0}, "on_each_pair's_order": {"agree": 5, "disagree": 0, "too_close_to_tell": 1}}, "r²SCAN+rVV10 against rev-vdW-DF2": {"on_each_member's_sign": {"agree": 4, "disagree": 0}, "on_each_pair's_order": {"agree": 6, "disagree": 0}, "mean_difference": -0.065, "mean_absolute_difference_as_percent_of_the_mean_size": 6.3, "mean_absolute_difference_in_changes_between_members_as_percent_of_their_mean_size": 11.1}, "optB88-vdW against rev-vdW-DF2": {"on_each_member's_sign": {"agree": 4, "disagree": 0}, "on_each_pair's_order": {"agree": 6, "disagree": 0}, "mean_difference": 0.015, "mean_absolute_difference_as_percent_of_the_mean_size": 3.5, "mean_absolute_difference_in_changes_between_members_as_percent_of_their_mean_size": 7.1}, "RPBE against rev-vdW-DF2": {"on_each_member's_sign": {"agree": 4, "disagree": 0}, "on_each_pair's_order": {"agree": 5, "disagree": 0, "too_close_to_tell": 1}, "mean_difference": -0.0625, "mean_absolute_difference_as_percent_of_the_mean_size": 14.7, "mean_absolute_difference_in_changes_between_members_as_percent_of_their_mean_size": 32.0}}}, {"quantity": "the barrier, as the rise from the reactants to the highest of them, the top and the products, in eV", "methods_and_checks": ["Plane-wave PAW DFT. rev-vdW-DF2 made the structures and vibrations, from starts that learned potentials proposed, and r²SCAN+rVV10, optB88-vdW and RPBE are single points on those structures. optB88-vdW is close kin to rev-vdW-DF2, so their agreement shows little, and RPBE has no dispersion, so it binds large fragments too weakly. A star marks what is adsorbed. Each fragment is alone in its cell on a clean face, where a film that grows is crowded and rough. Energies are electronic, with no zero-point energy unless they say so. Against 15 barriers of small molecules on Ru, Rh, Ir and NiAl, derived from measurements (three are those of functionals that match molecular beams, one of them RPBE), the mean absolute error was 0.41 eV (46% of the mean size) in rev-vdW-DF2, 0.50 (55%) in r²SCAN+rVV10, 0.35 (39%) in optB88-vdW and 0.16 (18%) in RPBE. On average rev-vdW-DF2 put the 7 from the gas 0.56 eV (77%) too low, the 5 splittings on the surface 0.29 eV (31%) too low and the 3 recombinations 0.28 eV (22%) too high. In rev-vdW-DF2, 29 differences between them of over 0.2 eV (0.87 on average) were 58% off, and 86% had the right sign. So rev-vdW-DF2 missed our pass mark (0.2 eV and 25%, with differences under 50% off and 85% right in sign). RPBE met it. Trends between faces are barely tested. No measured case had a halogen, a precursor or a large ligand, or was on Mo or a silicide. In all 26 whole reactions that were checked against tabulated enthalpies (of metal halides, carbonyls and RuO₄), all four methods put the way from the gaseous precursor to the film too far uphill, by a mean 1.6 to 1.9 eV a molecule (47% to 57% of the mean size). Their spread doesn't show this error, and how it's shared among the steps is unknown."], "members": [{"member": "Ni(111)", "note": "On the lowest proposed path DFT couldn't converge this step's saddle, so the barrier is only an estimate, which may be too high or too low. Further bonds part past its top. ", "r²SCAN+rVV10": 0.48, "optB88-vdW": 0.3, "RPBE": 0.0}, {"member": "NiAl(100)", "note": "The Ni–C distance is already 2.50 Å in the minimum before this saddle, which is past what counts as a bond. Further bonds part past its top. ", "r²SCAN+rVV10": 0.11, "optB88-vdW": 0.06, "RPBE": 0.0}, {"member": "NiAl(110)", "note": "On the lowest proposed path DFT couldn't converge this step's saddle, so the barrier is only an estimate, which may be too high or too low. ", "rev-vdW-DF2": 0.15, "r²SCAN+rVV10": 0.2, "optB88-vdW": 0.08, "RPBE": 0.0}, {"member": "Ni₂Al₃(10-11)", "note": "On a rigid slab the saddle has no imaginary mode, so its lowest one is left out of the rates.", "rev-vdW-DF2": 0.01, "r²SCAN+rVV10": 0.03, "optB88-vdW": 0.0, "RPBE": 0.0}]}]}